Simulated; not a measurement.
{"formula": "Th4Ge3N2", "space_group": "C2/m", "property": "Bader charges", "method": {"name": "r²SCAN, with Bader's analysis of the density", "program": "our DFT code", "known_error": "In our tests on over 100 crystals, our DFT code's and VASP's mean charges of an element differed by 0.01 e in the median, and by about 0.3 e at most, in perchlorates, where our DFT code's match a calculation with all the electrons."}, "notes": ["Sites are numbered by element in the order of the structure's list, and are given only where an element's atoms differ by 0.05 e or more.", "A Bader charge is not an oxidation state: in a salt it's usually smaller, and in an alloy it also counts how the atoms share the space.", "Our own script averages the atoms' charges, and gives any maximum of the density on a bond between two like atoms of a non-metal or metalloid to those atoms.", "Electrons between the atoms, as in an electride, count as an atom's unless the density has a maximum there.", "The values leave out spin–orbit coupling."], "caution": "The crystal's structure or ground state is in some doubt; see the notes after the results.", "structure": {"cell": {"a": 13.409, "b": 4.175, "c": 9.617, "beta": 126.3}, "sites": [["Th", "4i", 0.1064, 0, 0.3869], ["Th", "4i", 0.3055, 0, 0.8624], ["Ge", "2a", 0, 0, 0], ["Ge", "4i", 0.4019, 0, 0.3444], ["N", "4i", 0.3122, 0, 0.6394]], "relaxed_in": "r²SCAN", "starting_structure": "a calculated one from the Alexandria database"}, "values": {"mean_charges_e": {"Th": 1.99, "Ge": -1.5, "N": -1.72}, "charges_of_unlike_sites_e": {"Th1": 2.18, "Th2": 1.79, "Ge1": -1.77, "Ge2": -1.37}, "mean_basin_volumes_Å3": {"Th": 23.8, "Ge": 31.4, "N": 13.9}}, "ground_state": {"method": "r²SCAN", "program": "our DFT code", "energy_above_hull_meV_per_atom": 41, "magnetic_order": "none"}, "notes_on_the_results": {"notes": ["The remaining notes are on the crystal's structure and ground state.", "The ground state's bands, in r²SCAN, touch or overlap only slightly, and that functional can close a real gap."]}, "run_times": {"this_property": ["Our DFT code, r²SCAN single point with Bader charges (9 atoms, 450 k-points): 14 s on 16 vCPUs (Intel Xeon)."]}}